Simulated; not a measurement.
{"formula": "Ag2BeSnSe4", "space_group": "I-42m", "property": "effective masses", "method": {"name": "r²SCAN+rVV10 without spin–orbit coupling or phonons, as the bare bands' conductivity masses, averaged over each edge's carriers at 300 K", "program": "The DFT code and BoltzTraP2 26.3.1"}, "notes": ["A carrier's mass is the harmonic mean over directions.", "The distance to the next band is the least at one k-point, among the states within 0.1 eV of the edge.", "Spin–orbit coupling on its heavy atoms can change the masses markedly.", "Spin–orbit coupling splits a degenerate valence top, and can make the holes' density-of-states mass lighter.", "The remaining notes are on the crystal's structure and ground state.", "The ground state's two gaps alone don't show whether spin–orbit coupling has inverted the bands.", "r²SCAN+rVV10 puts Cu's and Ag's filled d levels too high, so such a compound's gap is typically 0.6 to 1.1 eV too narrow, and can close."], "caution": "Some of these results are doubtful; see the notes after them.", "values": {"electron_mass_mₑ": 0.085, "electron_masses_by_direction_mₑ": {"in the ab plane": 0.064, "along c": 0.26}, "electron_density_of_states_mass_mₑ": 0.083, "effective_density_of_conduction_states_at_300_K_per_cm3": 6e+17, "conduction_bottom_at": "Γ", "distance_to_the_next_conduction_band_eV": 1.78, "hole_mass_mₑ": 0.66, "hole_masses_by_direction_mₑ": {"in the ab plane": 0.66, "along c": 0.68}, "hole_density_of_states_mass_mₑ": 1.7, "effective_density_of_valence_states_at_300_K_per_cm3": 5.4e+19, "valence_top_at": "Γ", "distance_to_the_next_valence_band_eV": 0.0}, "structure": {"cell": {"a": 5.52, "c": 12.643}, "sites": [["Ag", "4d", 0, 0.5, 0.25], ["Be", "2a", 0, 0, 0], ["Sn", "2b", 0, 0, 0.5], ["Se", "8i", 0.2254, 0.2254, 0.1116]], "relaxed_in": "r²SCAN+rVV10", "starting_structure": "a calculated one, made by putting other elements into a structure from the Materials Project or the Crystallography Open Database and relaxing it with the learned potential PET-OMat"}, "ground_state": {"method": "r²SCAN+rVV10", "program": "dft", "energy_above_hull_meV_per_atom": 54, "magnetic_order": "none"}, "notes_on_the_results": {"notes": ["Two bands meet at the valence top.", "The gap of these bands, 0.16 eV, is well under HSE06's with spin–orbit coupling, 0.63, so a light band's mass is probably too light."], "on_the_method": {"known_error": "These bands' gap is far from HSE06's, which our tests don't cover, and a light band's mass can then be off by a factor of two or more."}}, "run_times": {"this_property": ["r²SCAN+rVV10 single point with band energies (8 atoms, 147 k-points, bands at 34 k-points): 13 s on 4 vCPUs (AMD EPYC).", "r²SCAN+rVV10 single point with band energies, 5 runs (8 atoms, 147 k-points): from 10 s (bands at 234 k-points) to 14 s (bands at 320 k-points) on 16 vCPUs (AMD EPYC), summing to 60 s.", "BoltzTraP2, band interpolation and Boltzmann transport (8 atoms, 3 bands, 645 irreducible k-points): 22 s on 4 vCPUs (AMD EPYC).", "Together these used 18 vCPU-minutes."]}}